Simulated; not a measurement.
{"formula": "VTe2", "space_group": "P-6m2", "property": "plasma frequency and Fermi velocity", "method": {"name": "r²SCAN+rVV10", "program": "The DFT code and BoltzTraP2 26.3.1", "known_error": "In our tests on 28 metals, its plasma frequencies missed the measured ones by 13% in the median and were mostly too high, most of all in the magnets Fe and FeSn, at 1.7 and 2.6 times the measured."}, "notes": ["BoltzTraP2 interpolated the bands from 936 irreducible k-points. The sums over the Fermi surface are at 300 K, without spin–orbit coupling. The plasma frequency is Drude's, unscreened. All electrons are taken to have one mean free path λ, which isn't calculated. Correlations that make electrons heavier are left out.", "These are the figures of the magnetic order that is given, and can change much with that order.", "The remaining notes are on the crystal's structure and ground state.", "r²SCAN+rVV10 can give a metal moments that are too large, or that the real one lacks, and can choose the wrong order."], "caution": "Some of these results are doubtful; see the notes after them.", "structure": {"cell": {"a": 3.624, "c": 27.446}, "sites": [["V", "1a", 0, 0, 0], ["V", "1d", "1/3", "2/3", 0.5], ["V", "2g", 0, 0, 0.2496], ["Te", "2g", 0, 0, 0.4372], ["Te", "2h", "1/3", "2/3", 0.0628], ["Te", "2i", "2/3", "1/3", 0.187], ["Te", "2i", "2/3", "1/3", 0.3126]], "relaxed_in": "r²SCAN+rVV10", "starting_structure": "a calculated one from the Open Quantum Materials Database"}, "values": {"plasma_frequency_eV": 0.85, "rms_fermi_velocity_1e5_m_per_s": 1.89, "resistivity_times_mean_free_path_1e-16_ohm_m2": 139, "lowest_plasma_frequency_eV": 0.73, "highest_plasma_frequency_eV": 1.05, "resistivity_times_mean_free_path_along_best_axis_1e-16_ohm_m2": 119, "resistivity_times_mean_free_path_along_worst_axis_1e-16_ohm_m2": 152, "spin_polarisation_of_current_percent": 6}, "ground_state": {"method": "r²SCAN+rVV10", "program": "dft", "energy_above_hull_meV_per_atom": 138, "magnetic_order": "ferrimagnetic", "kind_of_order_is_decided_in_this_method": false}, "notes_on_the_results": {"notes": ["The plasma frequency is 0.73 eV in the ab plane and 1.05 along c, with a root mean square of 0.85.", "The resistivity times λ is 152 × 10⁻¹⁶ Ω m² in the ab plane and 119 along c, with a harmonic mean of 139.", "The mean plasma frequency is 0.62 eV for the spin of the positive moments and 0.58 eV for the spin of the negative moments, which add in squares. In these sums the two spins have 0.11 and 0.10 states per eV and atom, with root-mean-square velocities of 1.89 and 1.88 × 10⁵ m/s. With one relaxation time, the current's spin polarisation is 6%, in favour of the spin of the positive moments.", "In this method it has few carriers, whose number rests on a slight overlap of the bands, so these figures are only rough.", "The remaining notes are on the crystal's structure and ground state.", "The crystal lies 138 meV per atom above another structure of this formula, one built by analogy with a form of MnTe₂, in space group Pa-3.", "Another structure of this formula, one from the Materials Project in space group P-3m1, lies 34 meV per atom below the crystal.", "The magnetic order is undecided, since the lowest states are too close to rank with confidence. Its opposed V moments are equal, as in an antiferromagnet, and it counts as ferrimagnetic only because no symmetry relates their sites.", "The V ions lie on a symmetry axis and, by a rough count from the net moment, may have their d level partly filled, and no run started from a Jahn–Teller distortion that alternates from ion to ion. So r²SCAN+rVV10 could have missed a gap that needs such a distortion, or an order of the orbitals or charges.", "The ground state's bands, in r²SCAN+rVV10, touch or overlap only slightly, and that functional can close a real gap."]}, "run_times": {"this_property": ["r²SCAN+rVV10 single point with band energies, 10 runs (12 atoms, 392 k-points, spin-polarised): from 32 s (bands at 42 k-points) to 2.2 min (bands at 320 k-points) on 16 vCPUs (AMD EPYC), summing to 14 min.", "BoltzTraP2, band interpolation and Boltzmann transport, 5 runs (12 atoms, 24 bands): from 4 s (42 irreducible k-points) to 17 s (936 irreducible k-points) on 4 vCPUs (AMD EPYC), summing to 37 s.", "Together these used 3.9 vCPU-hours."]}}